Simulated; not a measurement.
{"formula": "C3H5KO4", "space_group": "P2_1/c", "property": "orbital make-up of the electronic states", "method": {"name": "r²SCAN+rVV10, with Löwdin's projections of the states", "program": "our DFT code", "known_error": "In our tests on 61 crystals, our DFT code and VASP agreed within 0.05 eV on a centre and 1 point on a share nine times in ten, but another choice of orbitals often changes a share by 10 to 60% of itself, and typically moves a centre by 0.1 eV, or by 0.3 for an early metal's d and 0.7 for a metal's p."}, "notes": ["Our DFT code projects the states on free atoms' orbitals, made orthogonal by Löwdin's method, and our own script averages over energy, so counts and shares are approximate.", "A shell's centre is the mean energy of the middle 80% of its filled states, over all its element's atoms, and its marks are the means around their 10% and 90% points. Its count includes its share of the bonds, so a formally empty shell has one too.", "What a shell has below the lowest energy that is counted, as in the 2s bands of N, O and F, is left out, so its count can be short.", "Energies are from the valence-band top, and states are counted down to −12 eV, or −17 for K 3p. A shell may have gaps between its marks, so its centre is a mean and needn't be a level. Weight in a distant band can pull a mark far out, and the centre too.", "The shares of the highest filled and the lowest empty state are means over any states that are degenerate with them. Those within 0.3 eV can differ, since a flatter band nearby can outweigh that state.", "The rest of the states lies in shells that aren't named, such as most elements' outer s, or in no orbital, as between the atoms. Most metals' empty p shells aren't projected on, so their neighbours' counts and shares take in part of that weight.", "The remaining notes are on the crystal's structure and ground state.", "The gap in r²SCAN+rVV10 is typically 20 to 30% too narrow, by our tests."], "caution": "The crystal's structure or ground state is in some doubt; see the notes after the results.", "values": {"filled_shells": {"K 3p": {"electrons_per_atom": 6.0, "centre_eV": -11.04, "lower_mark_eV": -11.2, "upper_mark_eV": -10.9}, "H 1s": {"electrons_per_atom": 0.6, "centre_eV": -5.33, "lower_mark_eV": -9.7, "upper_mark_eV": -1.3}, "C 2p": {"electrons_per_atom": 2.4, "centre_eV": -5.15, "lower_mark_eV": -8.5, "upper_mark_eV": -1.3}, "O 2p": {"electrons_per_atom": 4.8, "centre_eV": -2.89, "lower_mark_eV": -7.1, "upper_mark_eV": -0.2}}, "shares_within_0.3_eV_of_the_valence_band_top_percent": {"O 2p": 81, "C 2p": 13, "H 1s": 3, "the rest": 3}, "shares_within_0.3_eV_of_the_conduction_band_bottom_percent": {"C 2p": 45, "O 2p": 28, "H 1s": 9, "the rest": 18}, "shares_of_the_highest_filled_state_percent": {"O 2p": 72, "C 2p": 22, "H 1s": 3, "the rest": 3}, "shares_of_the_lowest_empty_state_percent": {"C 2p": 45, "O 2p": 29, "H 1s": 11, "the rest": 14}}, "structure": {"cell": {"a": 4.683, "b": 10.43, "c": 10.642, "beta": 105.01}, "sites": [["K", "4e", 0.2084, 0.0076, 0.3542], ["H", "4e", 0.0549, 0.2315, 0.7767], ["H", "4e", 0.1814, 0.04, 0.9742], ["H", "4e", 0.2641, 0.7415, 0.0785], ["H", "4e", 0.376, 0.079, 0.856], ["H", "4e", 0.3699, 0.6461, 0.4156], ["C", "4e", 0.2538, 0.1187, 0.9223], ["C", "4e", 0.2847, 0.2311, 0.6072], ["C", "4e", 0.4591, 0.2057, 0.0209], ["O", "4e", 0.0033, 0.6836, 0.6512], ["O", "4e", 0.1657, 0.1919, 0.1704], ["O", "4e", 0.2693, 0.1114, 0.6097], ["O", "4e", 0.4075, 0.6987, 0.0397]], "relaxed_in": "r²SCAN+rVV10", "starting_structure": "a measured one from the Crystallography Open Database"}, "ground_state": {"method": "r²SCAN+rVV10", "program": "our DFT code", "energy_above_hull_meV_per_atom": 143, "magnetic_order": "none"}, "notes_on_the_results": {"notes": ["The highest energy at which K 3p holds most of the states is −10.91 eV, and the next band begins 0.25 eV above that.", "The remaining notes are on the crystal's structure and ground state.", "Its volume ends 5% smaller than in the measured structure from which it began."]}, "run_times": {"this_property": ["Our DFT code, r²SCAN+rVV10 single point with density of states (52 atoms, 54 k-points, 432-point k-mesh for the density of states): 1.8 min on 16 vCPUs (AMD EPYC)."]}}